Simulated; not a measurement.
{"title": "Selective deposition: binding and first reactions of PhNMe₂ [N,N-dimethylaniline] on bare Cu(111)", "notation": "A star marks what is bound to the surface.", "series": [{"series": "Selective deposition: PhNMe₂ [N,N-dimethylaniline] on each surface", "what_changes": "the surface"}, {"series": "Selective deposition: each inhibitor on bare Cu(111)", "what_changes": "the inhibitor"}], "method": {"slab": "The slab was cut from the bulk crystal, with 4 atomic layers. The lowest 2 are held at the bulk's places. For this record DFT relaxed all but the 32 held atoms of the slab's 64 (Cu₆₄), in a periodic cell of 10.07 by 10.07 Å at 120° (0.88 nm²) that is 27.5 Å high.", "dft": "Plane-wave PAW DFT, with a cutoff of 510 eV (around which the plane waves fade out), a 4×4 mesh of k-points shifted from Γ by 0.5 and 0.5 of a step, Gaussian smearing of 0.2 eV and a dipole correction. Each gas is one molecule in a box, at the same cutoff. Structures were converged on r²SCAN+rVV10's own forces, to 0.03 eV/Å unless a doubt says otherwise, by our optimiser, in which a learned potential only chooses the next point. Each energy is then a single point with a search for lower electronic states, magnetic ones included. The values in optB88-vdW, rev-vdW-DF2 and RPBE are such single points on r²SCAN+rVV10's structures, and not those methods' own minima or saddles. RPBE has no dispersion term, so can put a state that dispersion binds, as it does a large adsorbed molecule, far too high.", "search_for_poses": "Poses of the whole molecule were proposed by the learned potential PET-MAD-S 1.6.0 and another learned potential, from 240 starts and by brief heating. DFT relaxed 6 of the lowest. The bound state is the lowest that stayed whole, of those and of the reactions' own starts, and a lower one may exist.", "search_for_reactions": "The sorts of reaction were chosen by rule, from the molecule's groups and the face's sites. Each was searched with the potential PET-MAD (PET-MAD-S 1.6, learned from r²SCAN without spin), with D3(BJ) added, from many docked starts at a few sites of each kind and from the lowest poses, by climbing from half-made bonds and by driving them. DFT followed the likeliest paths of the likeliest sorts, going by their tops and by how firmly their products are held. A product is its own path's, and a lower one may lie at another site. A saddle has a negative curvature in DFT, and was followed down on both sides. No barrier was searched for between the gas, the bound state and a path's own start. A lower path, or another reaction altogether, may exist.", "warnings": "The optimiser's points go through the program's interface for dynamics, which can warn of a trajectory's energy whenever the search jumps to an unrelated structure. A real change of electronic state at a given structure shows against its single point, and is then listed as a doubt.", "states": "All of these are r²SCAN+rVV10's, unless a key names another method. An atom's number is its place in the cell, and a bonded neighbour is any atom within about 1.3 times the sum of the covalent radii, which at a saddle can be a mere contact. Energies count from the surface before the step, with any arriving gas far away. An imaginary wavenumber is from DFT's curvature along a direction that the optimiser's model gave, so its size is a lower limit. Where a molecule has no bound empty level, its LUMO is a state of its box. A d band's centre is taken from 10 eV below the Fermi level to 5 eV above. The dipole is the whole cell's, and is positive where its positive end is on top. Lists of vibrations hold the other atoms still, and so can give a smaller imaginary one. Positions are those of the molecule and the atoms that hold it, with the vacuum along +z."}, "known_errors": ["This method's transition states missed our check against measurements: r²SCAN+rVV10 put 18 of 19, mostly of small molecules on silicon and metals, lower against the gas than experiments do, and was off by 0.38 eV on average (76% of their mean size, or 3.7 decades in a rate at 250 °C), and rev-vdW-DF2 by 0.30 eV (59%). A second check judged r²SCAN+rVV10's mean errors by pass marks that we fixed beforehand. Its measurements are mostly of small molecules, and its desorptions mostly of weakly bound ones, near 200 K. The 55 free-energy barriers to desorption from metals were 22% off, mostly too high, which passes, but is no better than guessing one value for all (rev-vdW-DF2 was 30% off, mostly too low, and misses). Without Au and Ag r²SCAN+rVV10's error is 32%, which would miss. The 31 on bare oxides and graphite were 18% off, which passes (rev-vdW-DF2 was 29% off, and misses). The 20 prefactors of desorption were 1.5 decades off, mostly too high, which only just passes, but is no better than guessing one value for all. The 16 free-energy barriers to a first reaction on metals were 26% off, mostly too low, which misses (rev-vdW-DF2 was 26% off, mostly too low, and misses). The 14 free-energy barriers to a layer's decomposition on metals were 51% off, mostly too high, which misses, and is no better than guessing one value for all (rev-vdW-DF2 was 50% off, and misses). The worst was four times too high, in a perfect layer that left its fragments no free site, and 3 more layers gave no value. The 10 chances that a precursor reacts at a collision were 4.2 decades off, too high in 8, which misses, and is no better than guessing one value for all (rev-vdW-DF2 was 4.0 decades off, too high in 8, and misses). About half of those references are our estimates from the dose that saturates a face, whereas the calculation is for its best site. The 12 chances that H₂ or CH₄ reacts at a collision with a metal were 1.6 decades off, too high in 12, which passes (rev-vdW-DF2 was 1.0 decades off, too high in 10, and passes). The 43 full layers' densities were 27% off, which misses. On metals the outcome was right for 42 of 43 molecules that react on heating, and 18 of 27 that leave whole, which misses. Another 5 of its slowest cases hadn't ended. No rate was checked for a precursor of Mo, Ru or Hf, on a native oxide, or for any precursor on a layer.", "In r²SCAN+rVV10, 39 bound states moved by 0.02 eV on average (1% of the binding), and by 0.2 eV at most. The tops of 34 fastest reactions moved by 0.11 eV (11% of the barrier): four were lower by 0.1 to 0.5 eV, and three were higher, the worst by 0.8 and 1.2 eV. Once a slower reaction's top fell by 0.5 eV, which made it the fastest. Both searches share their potentials and their rules for sites, so they can miss the same path.", "Outside the rates, energies are electronic ones, extrapolated to no smearing, with no zero-point, thermal or entropy terms and no spin–orbit coupling. They hold for this slab and coverage, and the slab's size wasn't varied for this case.", "The face is one ideal slab, without steps, defects or impurities other than any that its description names, and it carries one such molecule in each cell.", "These are calculated steps on ideal slabs, and no forecast of whether or where a film grows, even where the methods agree. A rule that we built on such steps called 22 of 50 published cases of selective deposition rightly (44%), where always saying “no selectivity” gets 25."], "binding": {"value": {"quantity": "adsorption energy, which is negative where it binds. With its sign turned it's the barrier to desorption, if none lies in the way of adsorption", "eV": {"r²SCAN+rVV10": -1.32, "optB88-vdW": -1.09, "rev-vdW-DF2": -0.96, "RPBE": 0.8}, "agreement": "The slab's 3 methods with dispersion agree on the sign, and span 0.36 eV, or 27% of r²SCAN+rVV10's value. RPBE, without dispersion, has the opposite sign to r²SCAN+rVV10."}, "relaxed_poses_above_the_lowest_in_r²SCAN+rVV10_eV": "0.00, 0.00, 0.00, 0.00, 0.00, 0.02. These are the relaxations' own energies, before any search for a lower magnetic state.", "held_by": "no bond or hydrogen bond, going by distances", "shortest_distances_Å": {"its C to the face's Cu": 2.59}, "states": {"the surface alone": {"bonded_neighbours_Å": {"Cu61": "9 Cu at 2.50 to 2.52", "Cu62": "9 Cu at 2.50 to 2.52"}, "bader_charges_e": {"Cu61": -0.03, "Cu62": -0.03}, "work_function_eV": 4.93, "d_band_centres_from_the_fermi_level_eV": {"Cu61": -2.64, "Cu62": -2.64}, "dipole_e_Å": 0.0}, "the free molecule": {"bonded_neighbours_Å": {"N66": "C68 1.38, C67 1.45, C65 1.45", "C71": "H82 1.08, C70 1.39, C72 1.39", "C73": "H84 1.08, C72 1.39, C68 1.41"}, "bader_charges_e": {"N66": -1.19, "C71": -0.02, "C73": -0.03}, "homo_lumo_gap_eV": {"r²SCAN+rVV10": 4.02}}, "the bound molecule": {"bonded_neighbours_Å": {"Cu61": "9 Cu at 2.50 to 2.58", "Cu62": "9 Cu at 2.51 to 2.57", "N66": "C68 1.38, C67 1.46, C65 1.46", "C71": "H82 1.08, C72 1.40, C70 1.40", "C73": "H84 1.08, C72 1.39, C68 1.41"}, "bader_charges_e": {"Cu61": 0.03, "Cu62": 0.05, "N66": -1.18, "C71": -0.06, "C73": -0.06, "sum over the atoms from the gas": 0.01}, "work_function_eV": 3.56, "dipole_e_Å": 0.68}}, "vibrations": {"method": "r²SCAN+rVV10, harmonic, with imaginary wavenumbers written as negative", "moving_atoms": "C8H11N", "zero_point_energy_less_the_reactants_eV": -0.01, "wavenumbers_per_cm": [3208, 3200, 3170, 3140, 3134, 3112, 3105, 3048, 3047, 2964, 2958, 1603, 1569, 1520, 1505, 1482, 1475, 1469, 1457, 1457, 1428, 1371, 1355, 1348, 1232, 1207, 1181, 1172, 1142, 1108, 1096, 1066, 1035, 999, 968, 948, 945, 844, 806, 757, 746, 699, 619, 547, 511, 473, 424, 401, 310, 274, 201, 183, 164, 138, 100, 64, 60, 43, 40, 30]}, "positions_Å": "Cu61 -2.50 5.81 12.16; Cu62 -3.79 8.03 12.19; C65 -2.53 3.05 15.36; N66 -3.76 3.72 14.96; C67 -4.98 3.03 15.37; C68 -3.77 5.10 14.92; C69 -4.99 5.82 14.88; C70 -4.99 7.21 14.82; C71 -3.80 7.94 14.77; C72 -2.59 7.23 14.81; C73 -2.57 5.84 14.87; H74 -1.70 3.34 14.71; H75 -2.67 1.98 15.24; H76 -2.26 3.27 16.40; H77 -5.24 3.25 16.41; H78 -4.82 1.96 15.25; H79 -5.81 3.30 14.71; H80 -5.93 5.31 14.94; H81 -5.94 7.73 14.81; H82 -3.81 9.02 14.78; H83 -1.65 7.77 14.81; H84 -1.61 5.34 14.94"}, "reactions": [{"sort": "scission of one of its C–H bonds", "equation": "PhNMe₂ → C₈H₁₀N* + H*, by C–H scission", "reacting_bonds": {"where_the_path's_search_began": "at a C bonded to three H and one N, with the molecule's H brought to a Cu atom bonded to nine Cu, and its C to a Cu atom bonded to nine Cu", "bonds_to_break": ["C65–H74"], "pairs_that_the_search_drew_together": ["H74–Cu53", "C65–Cu52"]}, "outcome": "One saddle was found on the path. The product has a lower form, which a learned potential found and DFT relaxed, and the way to it wasn't calculated. The reaction energy is that form's.", "values": [{"quantity": "barrier, from the bound molecule to the highest saddle", "eV": {"r²SCAN+rVV10": 1.17, "optB88-vdW": 1.17, "rev-vdW-DF2": 1.12, "RPBE": 1.03}, "agreement": "The slab's 3 methods with dispersion span 0.05 eV, or 4% of r²SCAN+rVV10's value."}, {"quantity": "energy of the highest saddle, from the reactants apart", "eV": {"r²SCAN+rVV10": -0.15, "optB88-vdW": 0.08, "rev-vdW-DF2": 0.16, "RPBE": 1.83}, "agreement": "The slab's 3 methods with dispersion disagree on the sign, and span 0.31 eV, or 207% of r²SCAN+rVV10's value. RPBE, without dispersion, has the opposite sign to r²SCAN+rVV10."}, {"quantity": "reaction energy with all the products on the surface, from the reactants apart", "eV": {"r²SCAN+rVV10": -0.76, "optB88-vdW": -0.42, "rev-vdW-DF2": -0.33, "RPBE": 1.5}, "agreement": "The slab's 3 methods with dispersion agree on the sign, and span 0.43 eV, or 57% of r²SCAN+rVV10's value. RPBE, without dispersion, has the opposite sign to r²SCAN+rVV10."}], "states": [{"state": "the path's start", "is": "a minimum", "energy_eV": -1.32, "lengths_Å": {"C65–H74": 1.09, "H74–Cu53": 3.28, "C65–Cu52": 4.93}, "bonded_neighbours_Å": {"Cu52": "9 Cu at 2.50 to 2.58", "Cu53": "9 Cu at 2.50 to 2.54", "C65": "H75 1.09, H74 1.09, H76 1.10, N66 1.45", "H74": "C65 1.09"}, "bader_charges_e": {"Cu52": 0.03, "Cu53": 0.02, "C65": 0.38, "H74": 0.02, "sum over the atoms from the gas": 0.01}, "work_function_eV": 3.54, "dipole_e_Å": 0.68}, {"state": "the saddle", "is": "a saddle", "energy_eV": -0.15, "lengths_Å": {"C65–H74": 1.9, "H74–Cu53": 1.68, "C65–Cu52": 3.82}, "imaginary_wavenumber_per_cm": 449, "bonded_neighbours_Å": {"Cu52": "9 Cu at 2.47 to 2.55", "Cu53": "H74 1.68, 9 Cu at 2.52 to 2.58", "C65": "H76 1.08, H75 1.08, N66 1.36", "H74": "Cu53 1.68, Cu57 1.80, Cu56 1.81"}, "bader_charges_e": {"Cu52": -0.02, "Cu53": 0.1, "C65": 0.45, "H74": -0.23, "sum over the atoms from the gas": -0.01}, "work_function_eV": 3.41, "dipole_e_Å": 0.74, "other_bonds_since_the_reactants": "Cu56–H74 and Cu57–H74 formed"}, {"state": "the path's end", "is": "a minimum", "energy_eV": -0.58, "lengths_Å": {"C65–H74": 2.77, "H74–Cu53": 1.79, "C65–Cu52": 3.7}, "bonded_neighbours_Å": {"Cu52": "9 Cu at 2.46 to 2.59", "Cu53": "H74 1.79, C65 2.12, 9 Cu at 2.48 to 2.76", "C65": "H76 1.08, H75 1.09, N66 1.42, Cu53 2.12", "H74": "Cu56 1.68, Cu57 1.68, Cu53 1.79"}, "bader_charges_e": {"Cu52": -0.03, "Cu53": 0.19, "C65": 0.23, "H74": -0.31, "sum over the atoms from the gas": -0.4}, "work_function_eV": 3.72, "dipole_e_Å": 0.59, "other_bonds_since_the_reactants": "Cu53–C65, Cu56–H74 and Cu57–H74 formed"}, {"state": "the settled product", "bonded_neighbours_Å": {"Cu52": "9 Cu at 2.46 to 2.56", "Cu53": "H74 1.72, 9 Cu at 2.49 to 2.55", "C65": "H76 1.09, H75 1.09, N66 1.42, Cu49 2.07", "H74": "Cu53 1.72, Cu56 1.74, Cu57 1.74"}, "bader_charges_e": {"Cu52": -0.02, "Cu53": 0.09, "C65": 0.24, "H74": -0.32}, "work_function_eV": 3.8, "dipole_e_Å": 0.56}], "vibrations_at_its_top": {"method": "r²SCAN+rVV10, harmonic, with imaginary wavenumbers written as negative", "moving_atoms": "C8H11N", "zero_point_energy_less_the_reactants_eV": -0.18, "wavenumbers_per_cm": [3253, 3197, 3181, 3171, 3159, 3150, 3146, 3141, 3086, 2904, 1612, 1595, 1513, 1507, 1495, 1474, 1467, 1432, 1384, 1370, 1357, 1298, 1207, 1202, 1180, 1170, 1124, 1118, 1094, 1043, 1007, 984, 982, 960, 885, 880, 814, 768, 757, 721, 701, 645, 623, 550, 536, 476, 420, 396, 383, 304, 244, 217, 174, 96, 87, 70, 55, 41, 19, -453]}, "positions_Å": {"the saddle": "Cu52 1.23 3.62 12.11; Cu53 2.52 5.83 12.23; Cu56 3.78 3.64 12.16; Cu57 5.04 5.82 12.16; C65 2.92 5.79 14.77; N66 2.38 4.68 15.34; C67 3.29 3.58 15.60; C68 1.01 4.42 15.26; C69 0.54 3.10 15.24; C70 -0.83 2.84 15.17; C71 -1.74 3.88 15.10; C72 -1.28 5.20 15.10; C73 0.08 5.47 15.17; H74 3.72 5.14 13.17; H75 3.94 6.02 15.04; H76 2.27 6.63 14.56; H77 2.93 2.99 16.44; H78 4.27 3.99 15.84; H79 3.40 2.95 14.71; H80 1.23 2.26 15.25; H81 -1.17 1.81 15.13; H82 -2.80 3.68 15.04; H83 -1.98 6.02 15.04; H84 0.41 6.50 15.20", "the settled product": "Cu49 0.01 5.84 12.34; Cu52 1.25 3.61 12.09; Cu53 2.52 5.82 12.17; Cu56 3.76 3.64 12.16; Cu57 5.01 5.83 12.17; C65 0.05 6.02 14.40; N66 -0.08 4.76 15.06; C67 1.14 4.02 15.24; C68 -1.27 4.07 15.04; C69 -1.31 2.66 15.10; C70 -2.52 1.98 15.11; C71 -3.73 2.66 15.05; C72 -3.71 4.06 14.95; C73 -2.50 4.76 14.93; H74 3.76 5.09 13.11; H75 0.98 6.50 14.70; H76 -0.79 6.68 14.62; H77 1.37 3.39 14.35; H78 1.06 3.37 16.11; H79 1.96 4.71 15.38; H80 -0.39 2.09 15.12; H81 -2.51 0.89 15.16; H82 -4.67 2.13 15.07; H83 -4.64 4.61 14.91; H84 -2.53 5.84 14.89"}}], "rates": {"about": "Rates are by transition-state theory, from each named method's energies on r²SCAN+rVV10's structures, with a value for each temperature. The spread is the range of the methods' logarithms. rev-vdW-DF2 and optB88-vdW are close kin, so their agreement shows little. Gases are ideal, with their translation, rigid rotation, symmetry number and spin. Calculated vibrations are r²SCAN+rVV10's harmonic ones, of the whole molecule and of the surface's light atoms that it engages. A small imaginary one counts as real, and any under 50 cm⁻¹ is raised to that. Every site is taken to cover 0.2 nm², to match the calculated one, to ignore its neighbours and to trap each molecule that strikes it while it's empty. Desorption follows from that by detailed balance. “At once” marks a constant over kT/h, about 10¹³ s⁻¹, where this theory fails and no spread is given. A reaction's rate is how fast an unreacted site is converted for good, if that were its only reaction. A product can fall back until its by-product leaves, or until a further step uses it up, which is assumed to take a second. Only the time that a site spends unreacted is counted, so a rate can exceed that step's. An H atom that splits off an arriving molecule on a metal is assumed not to return. The rate includes the wait for a molecule, so it can't exceed the collisions, and methods that all reach that limit may still differ on the barrier. Tunnelling, other conformers and a weakly bound molecule's free gliding are left out, so the spread isn't the whole error. These are single steps on an ideal face, and not rates of growth.", "celsius": [150, 250, 350, 450], "gas_pressure_Pa": 10, "log10_collisions_with_a_site_per_second": [4.4, 4.3, 4.3, 4.3], "the_whole_molecule": {"vibrations": "calculated", "entropy_of_adsorption_J_per_mol_K_at_250_C_and_1_bar": -176, "desorption": {"log10_prefactor_per_second_at_250_C": 17.3, "arrhenius_activation_energy_eV_at_250_C": {"r²SCAN+rVV10": 1.24, "rev-vdW-DF2": 0.87, "optB88-vdW": 1.01}, "log10_rate_constant_per_second": {"r²SCAN+rVV10": [2.5, 5.4, 7.3, 8.6], "rev-vdW-DF2": [6.9, 8.9, 10.2, 11.2], "optB88-vdW": [5.2, 7.6, 9.1, 10.2], "spread": [4.4, 3.5, 2.9, 2.6]}}, "log10_share_of_sites_taken_if_it_did_not_react": {"r²SCAN+rVV10": [0.0, -1.1, -3.0, -4.4], "rev-vdW-DF2": [-2.5, -4.6, -5.9, -6.9], "optB88-vdW": [-0.9, -3.2, -4.8, -5.9], "spread": [2.5, 3.5, 2.9, 2.5]}}, "reactions": [{"equation": "PhNMe₂ → C₈H₁₀N* + H*, by C–H scission", "note": "By r²SCAN+rVV10 at 150 °C its H could return within a second, so its rate holds only if that H is carried off.", "vibrations": "calculated", "over_its_transition_state_from_the_bound_molecule": {"log10_prefactor_per_second_at_250_C": 12.5, "arrhenius_activation_energy_eV_at_250_C": {"r²SCAN+rVV10": 1.02, "rev-vdW-DF2": 0.97, "optB88-vdW": 1.02}, "log10_rate_constant_per_second": {"r²SCAN+rVV10": [0.3, 2.6, 4.2, 5.4], "rev-vdW-DF2": [0.9, 3.1, 4.6, 5.8], "optB88-vdW": [0.4, 2.7, 4.3, 5.4], "spread": [0.6, 0.5, 0.4, 0.4]}}, "log10_reverse_rate_constant_per_second": {"r²SCAN+rVV10": [6.1, 7.5, 8.4, 9.1], "rev-vdW-DF2": [7.5, 8.7, 9.4, 10.0], "optB88-vdW": [7.5, 8.6, 9.4, 10.0], "spread": [1.4, 1.2, 1.0, 0.9]}, "log10_chance_that_a_colliding_molecule_reacts_before_it_leaves": {"r²SCAN+rVV10": [-2.2, -2.7, -3.0, -3.2], "rev-vdW-DF2": [-5.9, -5.7, -5.6, -5.4], "optB88-vdW": [-4.9, -4.9, -4.8, -4.8], "spread": [3.7, 3.0, 2.6, 2.2]}, "log10_rate_per_site_per_second": {"r²SCAN+rVV10": [0.3, 1.5, 1.2, 1.0], "rev-vdW-DF2": [-1.6, -1.4, -1.3, -1.2], "optB88-vdW": [-0.5, -0.6, -0.6, -0.5], "spread": [1.9, 2.9, 2.5, 2.2]}}]}, "run_times": ["placing of the adsorbate's starts, by geometry alone: 3 s on 4 vCPUs (Intel Xeon).", "relaxations with a learned potential, and not DFT, 2 runs (84 atoms): 4 to 29 s each on one shared H100.", "anneals by molecular dynamics, and relaxations with a learned potential, and not DFT, 2 runs (84 atoms): 28 to 36 s each on one shared H100.", "search for poses with the learned potential PET-MAD-S 1.6.0 and D3 (84 atoms): 1,134 s on 16 vCPUs (AMD EPYC).", "r²SCAN+rVV10 relaxation, with the learned potential PET-MAD choosing the steps, 8 runs (64 to 84 atoms): 88 to 1,659 s each on 16 vCPUs (AMD EPYC, Intel Xeon).", "r²SCAN+rVV10 single point, with a search for lower electronic states, 6 runs (64 to 84 atoms): 512 to 3,761 s each on 16 vCPUs (AMD EPYC, Intel Xeon).", "r²SCAN+rVV10 relaxation of a molecule in the DFT code, with the learned potential PET-MAD choosing the steps (20 atoms): 29 s on 8 vCPUs (AMD EPYC).", "r²SCAN+rVV10 single point of a molecule in the DFT code, with a search for lower electronic states (20 atoms): 43 s on 8 vCPUs (AMD EPYC).", "search for the step's paths with the learned potential PET-MAD and D3(BJ) (84 atoms): 1,186 s on 32 vCPUs (AMD EPYC).", "r²SCAN+rVV10 search for saddles and their ends in the DFT code, with the learned potential PET-MAD choosing the steps (84 atoms): 4,812 s on 32 vCPUs (Intel Xeon).", "rev-vdW-DF2 single point, with a search for lower electronic states, 3 runs (64 to 84 atoms): 217 to 952 s each on 16 vCPUs (AMD EPYC, Intel Xeon).", "optB88-vdW single point, with a search for lower electronic states, 3 runs (64 to 84 atoms): 224 to 1,265 s each on 16 vCPUs (AMD EPYC, Intel Xeon).", "RPBE single point, with a search for lower electronic states, 3 runs (64 to 84 atoms): 202 to 1,272 s each on 16 vCPUs (AMD EPYC, Intel Xeon).", "rev-vdW-DF2 single point of a molecule in the DFT code, with a search for lower electronic states (20 atoms): 22 s on 8 vCPUs (AMD EPYC).", "optB88-vdW single point of a molecule in the DFT code, with a search for lower electronic states (20 atoms): 23 s on 8 vCPUs (AMD EPYC).", "RPBE single point of a molecule in the DFT code, with a search for lower electronic states (20 atoms): 14 s on 8 vCPUs (AMD EPYC).", "rev-vdW-DF2 single points on 3 structures in the DFT code, with a search for lower electronic states (84 atoms): 3,440 s on 16 vCPUs (Intel Xeon).", "optB88-vdW single points on 3 structures in the DFT code, with a search for lower electronic states (84 atoms): 1,152 s on 16 vCPUs (AMD EPYC).", "RPBE single points on 3 structures in the DFT code, with a search for lower electronic states (84 atoms): 1,771 s on 16 vCPUs (Intel Xeon).", "r²SCAN+rVV10 force constants by finite differences in the DFT code, 12 runs (84 atoms): 1,398 to 6,310 s each on 16 vCPUs (AMD EPYC, Intel Xeon).", "r²SCAN+rVV10 force constants by finite differences in the DFT code (20 atoms): 574 s on 8 vCPUs (AMD EPYC)."]}